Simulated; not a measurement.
{"formula": "LuRh3C", "space_group": "Pm-3m", "property": "plasma frequency and Fermi velocity", "method": {"name": "r²SCAN", "program": "The DFT code and BoltzTraP2 26.3.1", "known_error": "In our tests on 28 metals, its plasma frequencies missed the measured ones by 13% in the median and were mostly too high, most of all in the magnets Fe and FeSn, at 1.7 and 2.6 times the measured."}, "notes": ["BoltzTraP2 interpolated the bands from 650 irreducible k-points. The sums over the Fermi surface are at 300 K, without spin–orbit coupling. The plasma frequency is Drude's, unscreened. All electrons are taken to have one mean free path λ, which isn't calculated. Correlations that make electrons heavier are left out."], "values": {"plasma_frequency_eV": 1.59, "rms_fermi_velocity_1e5_m_per_s": 4.3, "resistivity_times_mean_free_path_1e-16_ohm_m2": 104}, "structure": {"cell": {"a": 4.118}, "sites": [["Lu", "1a", 0, 0, 0], ["Rh", "3c", 0, 0.5, 0.5], ["C", "1b", 0.5, 0.5, 0.5]], "relaxed_in": "r²SCAN", "starting_structure": "a calculated one from the Materials Project"}, "ground_state": {"method": "r²SCAN", "program": "dft", "energy_above_hull_meV_per_atom": 27, "magnetic_order": "none"}, "notes_on_the_results": {"notes": ["On their own k-mesh, these sums have 0.073 states per eV and atom at the Fermi level."]}, "run_times": {"this_property": ["r²SCAN single point with band energies, 7 runs (5 atoms, 686 k-points): from 7 s (bands at 56 k-points) to 16 s (bands at 650 k-points) on 4 vCPUs (AMD EPYC), summing to 84 s.", "BoltzTraP2, band interpolation and Boltzmann transport, 4 runs (5 atoms): from 4 s (4 bands, 56 irreducible k-points) to 12 s (6 bands, 650 irreducible k-points) on 4 vCPUs (AMD EPYC), summing to 27 s.", "Together these used 7.4 vCPU-minutes."]}}